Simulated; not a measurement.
{"material": "P6₃/mmc Os(0001) on Pm-3m RuAl(111)", "family": "joints between two conductors", "design": {"substrate": "RuAl", "film": "Os", "fit": 1}, "method": "One abrupt interface between two stoichiometric slabs in vacuum, at 0 K, with the film strained to the substrate. Each crystal was relaxed beforehand in r²SCAN+rVV10 in VASP. The learned potential PET-MAD ranked its faces and endings, and with D3 chose the arrangement, and but for a ferromagnet set the film's thinning and inner displacements and each slab's far face, which DFT holds as they are. r²SCAN+rVV10 in our DFT code (PAW, 480 eV, dipole correction) relaxed up to 6 Å on each side of the interface, and the same atoms of each slab alone, for up to three pairs of endings. The values are those of the pair with the highest work of separation less what its two cuts cost in the potential.", "check_against_measurements": {"summary": "The works were compared with published values for 30 pairs. The 6 pairs of solid elements, whose values rest on estimated surface energies, were 0.27 J/m² off (root mean square), but the 24 of a metal on a carbide, nitride or boride, mostly measured as liquid drops and then raised by 28% (the median by which the solid metals' calculated surface energies exceed their liquids' measured surface tensions), were 1.3 J/m² too high on average, and their differences hardly beat predicting none (1.15 against 1.26 J/m²). The work functions of 41 faces, nearly all of elements, were 0.31 eV off, and 0.11 eV too low on average. Works between other compounds, and the distance, are unchecked. About a fifth of the library was added after this comparison: most of its magnets, ordered alloys and semimetals, every crystal of over 24 atoms, and those with Pr, Nd or a noble gas.", "properties": {"work of separation": {"bar": "missed, with an error in a change of 1.18 J/m², against a bar of 0.45 and 1.44 for predicting no change", "least_change_taken_as_resolved": "1.45 J/m²"}, "contact potential": {"bar": "missed, with an error in a change of 0.41 eV, against a bar of 0.30 and 0.82 for predicting no change", "least_change_taken_as_resolved": "0.45 eV"}}}, "known_limit": "Where a line on other endings gives only their values, their warnings weren't printed. Such an ending may have a field, charge in its bands, next to no gap or rearranged atoms, as about half of those in a test of junctions did.", "warnings": ["Nothing tests whether the two crystals would react, or whether this interface could be grown. Other faces, endings or oxygen contents can give very different values."], "substrate": {"formula": "RuAl", "space_group": "Pm-3m", "lattice_lengths_A": [2.979, 2.979, 2.979], "face": "(111)", "cells_in_the_ending": 1, "outer_planes_before_relaxing": "Ru, Al at 0.9 Å, Ru at 1.7 Å, Al at 2.6 Å", "bare_work_function_eV": 4.71}, "film": {"formula": "Os", "space_group": "P6_3/mmc", "lattice_lengths_A": [2.728, 2.728, 4.315], "face": "(0001)", "cells_in_the_ending": 1, "outer_planes_before_relaxing": "Os, Os at 2.2 Å", "bare_work_function_eV": 5.44}, "fit": "7 cells of Os(0001) on 3 of RuAl(111), with [1-540] along [1-21], in 46.1 Å² and 84 atoms; the film is strained by +1.1% and +1.1% in the plane and −0.3% along its normal", "values": {"work_of_separation_J_per_m2": 4.87, "shortest_distance_across_A": 2.46, "contact_potential_eV": 0.73}, "standard_errors": {"work_of_separation_J_per_m2": 0.05, "contact_potential_eV": 0.03, "shortest_distance_across_A": 0.01}, "definitions": {"work_of_separation_J_per_m2": "The energy to part the interface into two relaxed slabs, with the film still strained.", "shortest_distance_across_A": "The shortest distance between an atom of the substrate and one of the film.", "contact_potential_eV": "The film's work function less the substrate's, on the bare faces that join.", "standard_errors": "Rough allowances for tied endings, a field in a slab or charge in r²SCAN's bands. They aren't statistical, and leave out the method's own error."}, "search": ["the learned potential PET-MAD, with D3's dispersion, relaxed 32 placings of 2 pairs of endings, and has a work of separation of 5.08 J/m² for this one", "RuAl ends, before relaxing and in one cell of its face, in Ru, Al at 0.9 Å, Ru at 1.7 Å, Al at 2.6 Å", "Os ends, before relaxing and in one cell of its face, in Os, Os at 2.2 Å"], "other_endings": ["in the same DFT with RuAl ending in Al, Ru at 0.9 Å, Al at 1.7 Å, Ru at 2.6 Å, which ranks 0.10 J/m² behind: contact potential +0.78 eV and work of separation 4.77 J/m²", "another pair of endings ties with the first, in this ranking or in the potential's alone, so its values could have come first"], "bonding": "shortest distance across 2.46 Å (Os–Ru, the film's atom first); contacts within 1.17 times their covalent radii and 0.7 Å of both atoms' shortest: Os–Ru 28.2 per nm² at 2.46–3.13 Å, Os–Al 13.0 per nm² at 2.75–3.01 Å", "structure": {"cell_A": [[0.0, 7.296, 0.0], [-6.319, -3.648, 0.0], [0.0, 0.0, 38.4]], "symbols": "Al Ru Al Ru Al Ru Al Ru Al Ru Al Ru Al Ru Al Ru Al Ru Al Ru Al Ru Al Ru Al Ru Al Ru Al Ru Al Ru Al Ru Al Ru Al Ru Al Ru Al Ru Os Os Os Os Os Os Os Os Os Os Os Os Os Os Os Os Os Os Os Os Os Os Os Os Os Os Os Os Os Os Os Os Os Os Os Os Os Os Os Os Os Os", "substrate_atoms": 42, "positions_from_the_learned_potential_A": [[-2.11, 1.21, 7.47], [-0.0, 7.29, 8.18], [-4.21, 2.43, 9.09], [-2.11, 1.22, 9.94], [-0.0, 7.3, 10.78], [-4.21, 2.43, 11.65], [-2.11, 1.22, 12.5], [-6.32, -3.65, 13.34], [-4.21, 2.43, 14.23], [-2.11, 1.24, 15.11], [-0.01, 7.27, 15.79], [-4.21, 2.43, 16.98], [-2.21, 0.96, 17.77], [-4.52, 0.06, 18.25], [-4.21, 4.86, 7.47], [-2.11, 3.65, 8.18], [-6.32, -1.22, 9.09], [-4.21, 4.86, 9.94], [-2.11, 3.65, 10.78], [-6.32, -1.22, 11.65], [-4.21, -2.43, 12.5], [-2.1, 3.65, 13.34], [-0.0, 2.43, 14.24], [-4.23, 4.85, 15.11], [-2.12, 3.67, 15.79], [-0.0, 2.43, 16.96], [-3.94, 4.9, 17.77], [-6.11, -3.41, 18.25], [-6.32, 1.21, 7.47], [-4.21, -0.0, 8.18], [-2.11, 6.08, 9.09], [-0.0, 4.86, 9.94], [-4.21, -0.0, 10.78], [-2.11, 6.08, 11.65], [0.0, 4.86, 12.5], [-4.21, 0.0, 13.34], [-2.11, -1.21, 14.2], [-6.29, 1.2, 15.11], [-4.19, 0.0, 15.8], [-2.1, 6.08, 16.76], [-0.16, 5.08, 17.76], [-2.0, 3.35, 18.25], [-1.8, 0.35, 30.93], [-3.31, -0.18, 28.86], [-1.81, 0.34, 26.69], [-3.32, -0.16, 24.54], [-1.8, 0.36, 22.44], [-3.24, -0.24, 20.32], [-3.61, -1.74, 30.93], [-5.11, -2.26, 28.86], [-3.61, -1.74, 26.69], [-5.13, -2.27, 24.54], [-3.62, -1.74, 22.44], [-5.09, -2.17, 20.26], [-0.9, 5.04, 30.93], [-2.41, 4.51, 28.86], [-0.9, 5.04, 26.69], [-2.42, 4.5, 24.54], [-0.9, 5.02, 22.44], [-2.39, 4.6, 20.32], [-5.41, 3.47, 30.93], [-0.6, 6.6, 28.86], [-5.42, 3.47, 26.69], [-0.58, 6.6, 24.54], [-5.4, 3.45, 22.32], [-0.69, 6.57, 20.32], [-2.71, 2.95, 30.93], [-4.21, 2.43, 28.86], [-2.71, 2.95, 26.69], [-4.21, 2.43, 24.52], [-2.73, 2.95, 22.33], [-4.21, 2.43, 20.02], [-6.32, -1.22, 30.93], [-1.5, 1.91, 28.86], [-0.0, 2.43, 26.69], [-1.51, 1.92, 24.54], [-0.0, 2.43, 22.39], [-1.44, 1.84, 20.27], [-4.51, 0.87, 30.93], [-6.02, 0.34, 28.86], [-4.51, 0.87, 26.69], [-6.0, 0.34, 24.54], [-4.51, 0.89, 22.32], [-6.12, 0.32, 20.26]], "relaxed_positions_A": [[-2.11, 1.21, 7.47], [0.0, 7.29, 8.18], [-4.21, 2.43, 9.09], [-2.11, 1.22, 9.94], [-0.0, 7.3, 10.78], [-4.21, 2.43, 11.65], [-2.11, 1.22, 12.5], [-6.32, -3.65, 13.34], [-4.21, 2.43, 14.25], [-2.11, 1.23, 15.12], [-0.0, 7.27, 15.79], [-4.21, 2.44, 16.99], [-2.25, 0.99, 17.82], [-4.51, 0.01, 18.25], [-4.21, 4.86, 7.47], [-2.11, 3.65, 8.18], [-6.32, -1.22, 9.09], [-4.21, 4.86, 9.94], [-2.11, 3.65, 10.78], [-6.32, -1.22, 11.65], [-4.21, -2.43, 12.5], [-2.11, 3.65, 13.34], [-0.0, 2.43, 14.25], [-4.23, 4.86, 15.12], [-2.13, 3.66, 15.79], [-0.0, 2.43, 16.94], [-3.94, 4.86, 17.82], [-6.17, -3.39, 18.25], [-6.32, 1.21, 7.47], [-4.21, -0.0, 8.18], [-2.11, 6.08, 9.09], [-0.0, 4.86, 9.94], [-4.21, -0.0, 10.78], [-2.11, 6.08, 11.65], [0.0, 4.86, 12.5], [-4.22, 0.0, 13.34], [-2.11, -1.21, 14.21], [-6.31, 1.21, 15.12], [-4.19, 0.01, 15.79], [-2.11, 6.08, 16.79], [-0.13, 5.1, 17.82], [-1.95, 3.39, 18.25], [-1.81, 0.34, 30.95], [-3.31, -0.18, 28.88], [-1.81, 0.34, 26.71], [-3.32, -0.16, 24.55], [-1.8, 0.35, 22.46], [-3.27, -0.25, 20.36], [-3.61, -1.74, 30.95], [-5.12, -2.26, 28.88], [-3.61, -1.74, 26.71], [-5.13, -2.28, 24.54], [-3.62, -1.74, 22.46], [-5.1, -2.18, 20.3], [-0.9, 5.03, 30.95], [-2.41, 4.51, 28.88], [-0.91, 5.03, 26.71], [-2.42, 4.5, 24.55], [-0.9, 5.02, 22.46], [-2.37, 4.58, 20.36], [-5.42, 3.47, 30.95], [-0.6, 6.6, 28.88], [-5.42, 3.47, 26.71], [-0.59, 6.6, 24.55], [-5.41, 3.45, 22.35], [-0.68, 6.6, 20.36], [-2.71, 2.95, 30.95], [-4.21, 2.43, 28.88], [-2.71, 2.95, 26.71], [-4.22, 2.43, 24.53], [-2.74, 2.95, 22.35], [-4.21, 2.43, 20.12], [-6.32, -1.22, 30.95], [-1.51, 1.9, 28.88], [-0.0, 2.43, 26.71], [-1.52, 1.93, 24.54], [-0.0, 2.43, 22.42], [-1.44, 1.85, 20.3], [-4.51, 0.86, 30.95], [-6.02, 0.34, 28.88], [-4.52, 0.86, 26.71], [-6.0, 0.34, 24.54], [-4.5, 0.89, 22.35], [-6.11, 0.31, 20.3]], "largest_force_eV_per_A": 0.05}, "run_times": ["structure search with the learned potential PET-MAD and D3 (84 atoms): 131 s on 16 vCPUs (AMD EPYC).", "r²SCAN+rVV10 relaxation of a slab in our DFT code, 5 runs (42 to 84 atoms): 39 to 513 s each on 16 vCPUs (AMD EPYC, Intel Xeon).", "r²SCAN+rVV10 single point of a slab in our DFT code, 5 runs (42 to 84 atoms): 35 to 223 s each on 16 vCPUs (AMD EPYC)."]}